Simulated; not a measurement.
{"formula": "Hf7SiO16", "space_group": "P-1", "property": "refractive index and optical absorption", "method": {"name": "r²SCAN by independent particles, moved to HSE06's gap, without excitons, local fields, phonons or spin–orbit coupling", "program": "dft", "known_error": "In our tests on 54 crystals with direct gaps over 1.2 eV, it missed the refractive index measured below the gap by 3% on average, while Abbe numbers were about a quarter too high, and absorption near the edge was often only half the measured."}, "notes": ["The onsets share the error of HSE06's gap. In our tests on 19 crystals other than halides to which it gave over 6 eV, HSE06 missed the measured gap, mostly an edge of absorption, by 0.65 eV on average, and was usually too narrow.", "Coordinates of k are in the reciprocal axes of the conventional cell.", "The remaining notes are on the crystal's structure and ground state.", "The gap in r²SCAN is typically 20 to 30% too narrow, by our tests."], "values": {"refractive_index_at_long_wavelengths": 2.03, "electronic_permittivity": 4.13, "refractive_index_at_589_nm": 2.06, "refractive_index_at_589_nm_by_polarisation": {"at 43° from b": 2.02, "at 17° from c": 2.08, "at 48° from a": 2.09}, "birefringence_at_long_wavelengths": 0.061, "birefringence_at_589_nm": 0.066, "abbe_number": 51, "onset_of_direct_absorption_at_1_per_μm_eV": 6.33, "onset_above_band_gap_eV": 0.19, "onset_of_direct_absorption_at_10_per_μm_eV": 6.69, "direct_absorption_at_589_nm_per_μm": 0, "efficiency_of_an_ideal_solar_cell_0.5_μm_thick_by_direct_absorption_percent": 0.0}, "structure": {"cell": {"a": 6.778, "b": 7.879, "c": 10.13, "alpha": 91.28, "beta": 91.38, "gamma": 93.54}, "sites": [["Hf", "2i", -0.0001, 0.2681, 0.2424], ["Hf", "2i", 0.0047, 0.7237, 0.2646], ["Hf", "2i", 0.2452, 0.0355, 0.5164], ["Hf", "2i", 0.2501, 0.0372, 0.031], ["Hf", "2i", 0.255, 0.4814, 0.4837], ["Hf", "2i", 0.2563, 0.4997, 0.9712], ["Hf", "2i", 0.4882, 0.7804, 0.2237], ["Si", "2i", 0.4589, 0.7764, 0.7185], ["O", "2i", 0.0316, 0.9142, 0.8969], ["O", "2i", 0.0339, 0.9264, 0.3871], ["O", "2i", 0.0413, 0.4956, 0.6264], ["O", "2i", 0.0408, 0.4816, 0.1231], ["O", "2i", 0.1595, 0.2502, 0.4117], ["O", "2i", 0.2038, 0.2567, 0.895], ["O", "2i", 0.21, 0.8193, 0.1338], ["O", "2i", 0.2302, 0.8334, 0.6469], ["O", "2i", 0.2852, 0.6742, 0.3538], ["O", "2i", 0.2943, 0.254, 0.6405], ["O", "2i", 0.3035, 0.6758, 0.8326], ["O", "2i", 0.3225, 0.2264, 0.1828], ["O", "2i", 0.4518, 1.0078, 0.881], ["O", "2i", 0.4581, 0.0313, 0.3698], ["O", "2i", 0.4688, 0.5764, 0.1047], ["O", "2i", 0.4824, 0.6113, 0.6058]], "relaxed_in": "r²SCAN", "starting_structure": "a calculated one from the Open Quantum Materials Database"}, "ground_state": {"method": "r²SCAN", "program": "dft", "energy_above_hull_meV_per_atom": 97, "magnetic_order": "none"}, "notes_on_the_results": {"notes": ["Every transition is moved up by 1.16 eV, which makes the least direct gap 6.18 eV, as in HSE06. The band gap in HSE06 is 6.14 eV, and without phonons nothing is absorbed between the two. The calculated cell is nearly 2 copies of a smaller one, whose bands it folds together, so the least direct gap here may be an indirect gap of that smaller cell.", "The transition across r²SCAN's least direct gap, at a point near k = (−0.15, 0.15, 0.34) in this cell's folded zone, is weak: its Kane energy 2|p|²/m is 0.03 eV, as a mean over polarisations. The first transition at that point whose mean Kane energy is 1 eV or more lies 0.92 eV higher.", "Some polarisation reaches 1 per μm at 6.27 eV, and at 6.44 eV all of them do, a spread of 0.17 eV. The first polarisation lies at 35° from c and the last at 22° from a, 69° apart.", "Up to 13 eV, the mean ε₂, smoothed by 0.1 eV, has a peak of 6.2 at 11.3 eV."]}, "run_times": {"this_property": ["HSE06 single point with band energies (48 atoms, 12 k-points, bands at 10 k-points): 52 s on 32 vCPUs (AMD EPYC).", "r²SCAN single point with independent-particle optics (48 atoms, 32 k-points, 16-point k-mesh for the optics, 477 bands, k·p interpolation between the k-points): 1.9 min on 16 vCPUs (AMD EPYC).", "r²SCAN single point with independent-particle optics (48 atoms, 32 k-points, 1 k-point for the optics, 152 empty bands): 52 s on 16 vCPUs (AMD EPYC).", "Together these used 72 vCPU-minutes."]}}